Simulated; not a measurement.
{"formula": "PdSe2O5", "space_group": "C2/c", "property": "point defect", "of": {"defect": "S on O's site", "site": ["O", "8f", 0.1296, 0.2299, 0.1266]}, "method": {"name": "HSE06 supercell at one k-point, with the atoms held where r²SCAN+rVV10 left them after a search in PBEsol, and corrected for its size", "program": "VASP 6.6.1, with our DFT code for the band gap and the permittivities, and pydefect 0.10.1 for the correction", "known_error": "This sort of defect wasn't checked systematically, but donors' levels deeper than 0.1 eV were 0.3 eV from measured ones on average, and anion vacancies' 0.5 eV."}, "notes": ["Charges from +2 to −2 were calculated, in a supercell of 80 atoms whose images lie 10.4 Å apart. There, at one mean-value k-point, away from Γ, VASP relaxed 17 defect structures with PBEsol, and then, with r²SCAN+rVV10, the best at each charge that the defect held. A relaxation stops, often at its first step in the second functional, once it is predicted to gain under 4 meV more in the first or 8 meV in the second, and that gain is counted. One that runs out of steps may have up to 50 meV left. The size correction (after Kumagai and Oba) uses a static permittivity of 5.7 to 8.3 by axis. Of three sites it is on the one that is lowest at a charge of 0, by 0.08 and 0.72 eV in PBEsol. Its other charges were started only there, and on another site its levels may differ.", "VASP then ran HSE06 on one of the defect's structures and on the perfect cell, with the atoms held. Those are the states that were stable in r²SCAN or might become so, and the hybrid hasn't tested any other charge. The valence-band top is the perfect cell's highest level, moved by r²SCAN's step from its k-point to the true top, and the gap of 2.9 eV is HSE06's by our DFT code.", "An electron that might trap itself beside it wasn't sought. Only the nearest neighbours are listed, so longer bonds may be left out.", "In such a compound of Pd, HSE06's gap may be too wide as well as too narrow, and the levels' depths err with it.", "The remaining notes are on the crystal's structure and ground state.", "In our tests on compounds of Rh, Ir, Pd, Pt or Au with oxygen or a halogen, the gap in r²SCAN+rVV10 was typically 30 to 50% narrower than HSE06's, which may itself be too wide."], "values": {"host_band_gap_eV": 2.85, "stable_charges": [0], "transition_levels": []}, "structure": {"cell": {"a": 12.172, "b": 5.598, "c": 7.065, "beta": 107.59}, "sites": [["Pd", "4a", 0, 0, 0], ["Se", "8f", 0.1397, 0.4115, 0.3208], ["O", "4e", 0, 0.5509, 0.25], ["O", "8f", 0.1296, 0.2299, 0.1266], ["O", "8f", 0.1292, 0.2314, 0.5076]], "relaxed_in": "r²SCAN+rVV10", "starting_structure": "a measured one from the Crystallography Open Database"}, "ground_state": {"method": "r²SCAN+rVV10", "program": "our DFT code", "energy_above_hull_meV_per_atom": 0, "magnetic_order": "none"}, "notes_on_the_results": {"notes": ["The defect is neutral at every Fermi level, with no level found in the gap. No positive state was found to be stable in the gap. No negative state was found to be stable in the gap.", "Counting from the valence-band top, the study from r²SCAN+rVV10's energies, in the same gap, has no level in the gap.", "At a charge of 0, it has 1 Se at 2.14 Å and 1 Pd at 2.22 Å, where O had 1 Se at 1.68 Å and 1 Pd at 2.02 Å, and lies 0.3 Å off the site."]}, "run_times": {"this_property": ["Our DFT code, r²SCAN single point, 2 runs (16 atoms): 14 s (48 k-points) and 14 s (200 k-points) on 4 vCPUs.", "Our DFT code, r²SCAN single point with band energies (16 atoms, 48 k-points, bands at 88 k-points): 10 s on 16 vCPUs (AMD EPYC).", "Our DFT code, r²SCAN single point with band energies, 2 runs (16 atoms): 13 s (48 k-points, bands at 26 k-points) and 14 s (108 k-points, bands at 4 k-points) on 4 vCPUs.", "Our DFT code, HSE06 single point with band energies (16 atoms, 75 k-points, bands at 2 k-points): 1.8 min on 16 vCPUs (AMD EPYC).", "Our DFT code, r²SCAN DFPT Γ-point phonons, permittivity and Born charges with their ground state (16 atoms, 120 k-points, further k-points of its own for the field's response): 1.9 min on 16 vCPUs (AMD EPYC).", "pydefect, finite-size charge corrections, 12 runs: 2 to 3 s each on 4 vCPUs (AMD EPYC), summing to 28 s.", "Its runs, timed or not, include those on the perfect crystal, and the semilocal search for the defect's structures."]}}